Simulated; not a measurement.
{"property": "cleavage", "host": "TaN", "host_structure": "WC-type", "plane": "(1 1 -2 0)", "series": ["The cleavage of WC-type TaN", "The cleavage of WC-type crystals on (1 1 -2 0)"], "definition": "The work of separation is the energy to part the crystal at a cut, per unit area, and so is the sum of the two new faces' energies. The rigid one moves the two sides apart with no atom relaxed, and the traction is its slope with the opening. The cut is the one with the lowest relaxed work that was found in the plane's own cell, and the lowest work also counts any wider cell that was searched. Griffith's toughness is the stress intensity at which a sharp mode-I crack on this plane releases the lowest work, by anisotropic elasticity in plane strain. It is given as a range over the directions of the crack's front. It leaves out lattice trapping and plastic flow, so a ductile metal's real toughness is far higher. The z axis is the plane's normal, so a slab's upper face is (1 1 -2 0).", "method": "r²SCAN in VASP 6.6.1 (a patched build), on 22 atoms that are 16.1 Å thick, in a cell of 2.88 × 5.09 Å, with about 12.5 Å of vacuum once they're apart. The learned potential PET-MAD ranked 2 cuts of the plane's own cell, and searched the lowest for other forms, in 90 relaxations from shakes and bursts of heat. It searched 3 doubled cells likewise, for reconstructions and stepped cuts, in 984 more. r²SCAN then relaxed the starts that are listed, and every value and structure here is DFT's. No atom was added or removed, and a reconstruction of a longer period would be missed. Forms in which N or O pairs as in a molecule were left out, where there was any other. Proposed forms in which a layer peels off were left out, since in a metastable crystal they begin another phase. So were clean faces on which the search's heat or hard shakes had put an atom on another element's site, or sunk one metal below another, which takes diffusion. The slab's middle, with 6 of its atoms, was held as in the crystal. The rest was relaxed on 50 k-points, and the energy is on 128 k-points, with Methfessel–Paxton smearing of 0.2 eV and, where its faces differ, a dipole correction. A relaxation had that only if the slab has a gap and its two vacuum levels differ by over 1 eV. The closed cell has the same points in the plane, and its cut was opened by lengthening its third vector, with fewer points along that as it opens, which can move the curve's tail by up to 3% of the work. All values are from plane waves to 600 eV and the PAW datasets Ta_sv_GW and N_GW_new. Stresses were corrected for the basis's Pulay stress. Moments, parallel on each face, were tried on any d elements among the atoms that lose bonds, and then also on any C or N that loses about three or more. A magnetic state is given if it's over 4 meV lower, so where moments are just setting in, a traction can be too high by a few per cent of the peak. PBEsol, RPBE and r²SCAN+rVV10 repeated the key energies, and the traction at r²SCAN's peak, as single points on its structures, strained to their own lattices, but for r²SCAN+rVV10, which is on r²SCAN's. The other functionals had the starting moments of r²SCAN's magnetic states, and tried no others. Bader's charges are from critic2. Neighbours are listed out to 2.72 Å, or to 1.22 times the nearest one's distance if that is more, and gaps are those on the k-mesh. There is no spin–orbit coupling, zero-point motion or temperature.", "known_errors": "The main method missed its check against published measurements, most of them taken from abstracts or at second hand: Griffith's toughness was off by 64% (1.3 MPa√m) at the median of 12 measured planes of metallic crystals, and too low in 9, as plastic flow adds to the real one, and the order was right in 60% of the pairs whose measurements differ by over 30%. The plane of lowest toughness was one that is seen to cleave most readily in 36 of 47 crystals. In a sample of planes, a finer k-mesh or a thicker slab moved the work by under 1%, but by 3% where a face reconstructs deeply. Single points in a second code, our DFT code, on the same structures gave most works within 2%, and all within about 4%. With dispersion a slab still attracts its images: twice the vacuum raised such functionals' works by up to 0.013 J/m², which is 3% of a layered crystal's. A harder search of the wider cells was then added wherever a wider form competes, except in metallic elements, but such a plane may have a still lower one. The traction is that of the cut of the lowest rigid work, and on the learned potential another cut's peak is over 10% lower in 4% of planes.", "doubts": ["Some of these results are doubtful; see the notes after them."], "rigid_work_of_separation_J_per_m2": {"r2SCAN": 7.94, "PBEsol": 8.1, "RPBE": 6.74, "r2SCAN+rVV10": 8.67}, "relaxed_work_of_separation_J_per_m2": {"r2SCAN": 6.81, "PBEsol": 6.93, "RPBE": 5.66, "r2SCAN+rVV10": 7.53}, "relaxed_work_of_separation_in_a_wider_cell_J_per_m2": {"r2SCAN": 6.3, "PBEsol": 6.51, "RPBE": 4.88, "r2SCAN+rVV10": 7.13}, "agreement_on_the_lowest_work": "The methods span 2.25 J/m², or 36% of their mean size.", "peak_traction_GPa": {"r2SCAN": 67.7, "PBEsol": 66.8, "RPBE": 59.1, "r2SCAN+rVV10": 69.8}, "agreement_on_the_traction": "The methods span 10.7 GPa, or 16% of their mean size.", "opening_at_the_peak_r2SCAN_ang": 0.55, "Griffith_toughness_r2SCAN_MPa_sqrt_m": [1.96, 2.02], "stiffness_along_the_normal_r2SCAN_GPa": 677, "cut": {"bonds_broken_in_the_cell": "4 Ta–N of 2.23 Å", "outermost_atoms": "1 Ta + 1 N on both faces", "gap_between_its_atomic_planes_ang": 1.47, "bonds_broken_per_nm2": 27.3, "rigid_work_per_broken_bond_r2SCAN_eV": 1.82}, "perfect_crystal_r2SCAN": {"space_group": "P-6m2 (187)", "conventional_cell_to_which_the_indices_refer": {"a_ang": 2.936, "c_ang": 2.885, "gamma": 120.0}, "atoms": [{"element": "Ta", "neighbours_ang": "6 N at 2.226", "bader_charge_e": 1.64}, {"element": "N", "neighbours_ang": "6 Ta at 2.226", "bader_charge_e": -1.64}]}, "rigid_opening_r2SCAN": {"columns": ["opening_ang", "energy_J_per_m2", "traction_GPa", "largest_moment_muB"], "rows": ["0 | 0.0 | -0.03 | –", "0.15 | 0.294 | 36.3 | –", "0.3 | 1.011 | 57.1 | –", "0.45 | 1.948 | 66.3 | –", "0.55 | 2.621 | 67.7 | –", "0.6 | 2.959 | 67.4 | –", "0.8 | 4.256 | 61.4 | –", "1.05 | 5.621 | 46.8 | –", "1.4 | 6.802 | 19.9 | 0.2", "1.9 | 7.48 | 6.52 | 0.58", "2.6 | 7.753 | 2.2 | 0.61", "3.6 | 7.881 | 0.77 | 0.63", "apart | 7.937 | – | 0.66"]}, "starts_on_the_coarser_mesh_r2SCAN": [{"start": "the rigid cut", "work_J_per_m2": 6.99}, {"start": "the rigid cut", "cut": {"bonds_broken_in_the_cell": "6 Ta–N of 2.23 Å", "outermost_atoms": "1 N on the upper face and 1 Ta on the lower", "shape": "it shares one atomic plane's atoms between the sides"}, "work_J_per_m2": 10.17}, {"start": "the potential's lowest", "cut": {"bonds_broken_in_the_cell": "6 Ta–N of 2.23 Å", "outermost_atoms": "1 N on the upper face and 1 Ta on the lower", "shape": "it shares one atomic plane's atoms between the sides"}, "work_J_per_m2": 8.45}, {"start": "a trial of moments", "work_J_per_m2": 6.81, "ended": "as the one given"}, {"start": "a shake of the best", "work_J_per_m2": 6.81}, {"start": "the potential's lowest", "cells": 2, "cut": "another, which is stepped", "work_J_per_m2": 6.5}, {"start": "the potential's lowest", "cells": 2, "cut": "another, which is stepped", "work_J_per_m2": 7.02}, {"start": "the potential's lowest", "cells": 2, "cut": "another, which is stepped", "work_J_per_m2": 6.36}, {"start": "a trial of moments", "cells": 2, "cut": "another, which is stepped", "work_J_per_m2": 6.3, "ended": "as the one given"}], "relaxed_slab_r2SCAN": {"work_function_eV": 4.26, "moment_muB_per_cell": 2.16, "outermost_atoms_of_either_face": [{"element": "Ta", "depth_ang": 0.0, "moved_outwards_ang": -0.08, "moved_sideways_ang": 0.1, "neighbours_ang": "2 N at 2.065, 2 N at 2.219", "bader_charge_e": 1.34, "moment_muB": 0.49}, {"element": "N", "depth_ang": 0.06, "moved_outwards_ang": -0.14, "moved_sideways_ang": 0.11, "neighbours_ang": "2 Ta at 2.065, 2 Ta at 2.158", "bader_charge_e": -1.53, "moment_muB": 0.01}, {"element": "Ta", "depth_ang": 1.35, "moved_outwards_ang": 0.03, "moved_sideways_ang": 0.01, "neighbours_ang": "2 N at 2.158, 2 N at 2.219, 2 N at 2.241", "bader_charge_e": 1.83, "moment_muB": 0.08}, {"element": "N", "depth_ang": 1.38, "moved_outwards_ang": 0.01, "moved_sideways_ang": 0.02, "neighbours_ang": "4 Ta at 2.219, 2 Ta at 2.238", "bader_charge_e": -1.67, "moment_muB": 0.0}], "structure": {"cell_ang": [[2.885, 0.0, 0.0], [0.0, 5.085, 0.0], [0.0, 0.0, 27.2]], "atoms_ang": ["Ta 0.000 4.980 6.332", "N -1.442 3.503 6.392", "Ta 0.000 7.639 7.687", "N -1.442 5.953 7.709", "Ta 0.000 10.175 9.186", "N -1.442 8.465 9.191", "Ta 0.000 12.710 10.649", "N -1.442 11.020 10.654", "Ta 0.000 15.255 12.122", "N -1.442 13.560 12.122", "Ta 0.000 17.798 13.590", "N -1.442 16.103 13.590", "Ta 0.000 20.340 15.058", "N -1.442 18.645 15.058", "Ta 0.000 22.881 16.530", "N -1.442 21.190 16.526", "Ta 0.000 25.430 17.993", "N -1.442 23.720 17.989", "Ta 0.000 27.979 19.493", "N -1.442 26.294 19.470", "Ta 0.000 30.406 20.847", "N -1.442 28.929 20.787"]}}, "slab_in_the_wider_cell_r2SCAN": {"cell": "2.88 × 10.17 Å", "sort": "a stepped cut, which shares the atoms otherwise between the sides", "work_function_eV": {"upper_face": 4.38, "lower_face": 3.39}, "moment_muB_per_cell": 1.18, "outermost_atoms_of_the_upper_face": [{"element": "N", "depth_ang": 0.0, "neighbours_ang": "1 Ta at 1.981, 2 Ta at 1.995", "bader_charge_e": -1.52, "moment_muB": 0.0}, {"element": "Ta", "depth_ang": 0.29, "neighbours_ang": "2 N at 1.995, 2 N at 2.092", "bader_charge_e": 1.79, "moment_muB": 0.0}, {"element": "N", "depth_ang": 0.47, "neighbours_ang": "2 Ta at 2.092, 2 Ta at 2.155", "bader_charge_e": -1.6, "moment_muB": 0.0}, {"element": "Ta", "depth_ang": 1.76, "neighbours_ang": "2 N at 2.125, 2 N at 2.155, 2 N at 2.261", "bader_charge_e": 2.06, "moment_muB": 0.0}, {"element": "Ta", "depth_ang": 1.78, "neighbours_ang": "1 N at 1.981, 1 N at 2.093", "bader_charge_e": 0.91, "moment_muB": 0.0}], "outermost_atoms_of_the_lower_face": [{"element": "Ta", "depth_ang": 0.0, "neighbours_ang": "2 N at 2.079, 2 N at 2.138", "bader_charge_e": 1.47, "moment_muB": 0.08}, {"element": "N", "depth_ang": 0.01, "neighbours_ang": "2 Ta at 2.079, 2 Ta at 2.117", "bader_charge_e": -1.69, "moment_muB": -0.02}, {"element": "N", "depth_ang": 0.28, "neighbours_ang": "2 Ta at 2.138, 2 Ta at 2.198, 1 Ta at 2.456", "bader_charge_e": -1.72, "moment_muB": 0.0}, {"element": "Ta", "depth_ang": 0.54, "neighbours_ang": "1 N at 2.037, 2 N at 2.117, 1 N at 2.179", "bader_charge_e": 1.6, "moment_muB": 0.39}, {"element": "N", "depth_ang": 0.97, "neighbours_ang": "1 Ta at 2.030, 2 Ta at 2.133, 1 Ta at 2.179, 1 N at 2.620", "bader_charge_e": -1.59, "moment_muB": -0.01}], "structure": {"cell_ang": [[2.885, 0.0, 0.0], [0.0, 10.17, 0.0], [0.0, 0.0, 28.6]], "atoms_ang": ["Ta -1.441 5.535 6.675", "N 0.001 3.982 6.958", "Ta 1.443 12.656 7.674", "N -1.441 10.626 7.641", "Ta -1.441 8.490 7.211", "N 0.001 7.033 6.684", "Ta 0.001 15.178 9.189", "N -1.441 13.610 9.415", "Ta 0.001 10.196 9.152", "N -1.441 8.556 9.246", "Ta 0.001 17.810 10.603", "N -1.441 16.117 10.619", "Ta 0.001 12.696 10.678", "N -1.441 11.027 10.673", "Ta 0.001 20.332 12.118", "N -1.441 18.627 12.103", "Ta 0.001 15.267 12.121", "N -1.441 13.563 12.146", "Ta 0.001 22.883 13.590", "N -1.441 21.188 13.590", "Ta 0.001 17.798 13.590", "N -1.441 16.103 13.590", "Ta 0.001 25.425 15.058", "N -1.441 23.730 15.058", "Ta 0.001 20.340 15.058", "N -1.441 18.645 15.058", "Ta 0.001 27.969 16.519", "N -1.441 26.273 16.516", "Ta 0.001 22.879 16.531", "N -1.441 21.181 16.537", "Ta 0.001 30.528 18.035", "N -1.441 28.801 17.969", "Ta 0.001 25.417 17.988", "N -1.441 23.725 17.989", "Ta 0.001 33.070 19.501", "N -1.441 31.459 19.383", "Ta 0.001 27.948 19.450", "N -1.441 26.263 19.451", "Ta 0.001 35.530 20.940", "N -1.441 33.978 20.777", "Ta 1.443 30.033 20.915", "N -1.441 29.163 22.695", "Ta 0.001 37.985 22.406", "N -1.441 36.480 22.229"]}}, "notes_on_the_results": {"doubts": ["r²SCAN gave the host's atoms at the faces moments of up to 0.66 μB, though the crystal isn't a magnet. It tends to overstate metals' magnetism."]}, "run_times": ["r²SCAN relaxation of the crystal, in VASP (2 atoms): 229 s on 16 vCPUs (AMD EPYC).", "a search of cuts and their faces on the learned potential PET-MAD (22 atoms): 194 s on 16 vCPUs (Intel Xeon).", "r²SCAN relaxation of a slab, in VASP, 11 runs (22 to 44 atoms): 826 to 6,869 s each on 32 vCPUs (AMD EPYC, Intel Xeon).", "r²SCAN relaxation of a slab, from a shake, in VASP (22 atoms): 3,032 s on 32 vCPUs (AMD EPYC).", "r²SCAN single point of a slab, in VASP, 6 runs (22 to 44 atoms): 203 to 5,744 s each on 32 vCPUs (AMD EPYC, Intel Xeon).", "r²SCAN single point of the closed cell, in VASP (22 atoms): 651 s on 32 vCPUs (AMD EPYC).", "r²SCAN single point of a partly opened cut, in VASP, 11 runs (22 atoms): 589 to 6,019 s each on 32 vCPUs (AMD EPYC).", "PBEsol relaxation of the crystal, in VASP (2 atoms): 56 s on 16 vCPUs (AMD EPYC).", "PBEsol single point of the closed cell, in VASP (22 atoms): 343 s on 32 vCPUs (AMD EPYC).", "PBEsol single point of a slab, in VASP, 7 runs (22 to 44 atoms): 435 to 5,387 s each on 32 vCPUs (AMD EPYC, Intel Xeon).", "PBEsol single point of a partly opened cut, in VASP (22 atoms): 595 s on 32 vCPUs (AMD EPYC).", "RPBE relaxation of the crystal, in VASP (2 atoms): 53 s on 16 vCPUs (AMD EPYC).", "RPBE single point of the closed cell, in VASP (22 atoms): 334 s on 32 vCPUs (AMD EPYC).", "RPBE single point of a slab, in VASP, 4 runs (22 to 44 atoms): 495 to 3,664 s each on 32 vCPUs (AMD EPYC).", "RPBE single point of a partly opened cut, in VASP (22 atoms): 525 s on 32 vCPUs (Intel Xeon).", "r²SCAN+rVV10 single point of the closed cell, in VASP (22 atoms): 511 s on 32 vCPUs (AMD EPYC).", "r²SCAN+rVV10 single point of a slab, in VASP, 4 runs (22 to 44 atoms): 1,107 to 4,505 s each on 32 vCPUs (AMD EPYC).", "r²SCAN+rVV10 single point of a partly opened cut, in VASP (22 atoms): 672 s on 32 vCPUs (AMD EPYC).", "a search of faces in a wider cell on the learned potential PET-MAD, 6 runs (44 atoms): 392 to 1,441 s each on 16 vCPUs (AMD EPYC, Intel Xeon).", "r²SCAN trial of moments, in VASP (44 atoms): 2,475 s on 32 vCPUs (AMD EPYC).", "r²SCAN phonons and stiffness of the unstrained crystal, in VASP (32 atoms): 5,324 s on 32 vCPUs (AMD EPYC)."]}